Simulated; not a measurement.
{"formula": "Ba2SeO5", "space_group": "I4mm", "property": "lattice thermal conductivity", "of": {"temperature_K": 600}, "method": {"name": "the phonons' Boltzmann equation by relaxation times, with three-phonon and isotope scattering, and wave-like tunnelling between branches, on forces from r²SCAN", "program": "The DFT code and phono3py 4.13, with our own scripts for the force constants", "known_error": "In our tests near 300 K, some in PBEsol, crystals that were too anharmonic for this method or had imaginary modes came out at 0.3 to 4 times the measured value."}, "notes": ["The crystal is taken as perfectly ordered, and any mixing of its elements on one kind of site, as in a solid solution, would usually lower the conductivity, and greatly if their masses differ widely.", "An element's sites are numbered in the order in which the structure lists them.", "Wavevectors q are in the reciprocal axes of the conventional cell.", "The remaining notes are on the crystal's structure and ground state.", "The gap in r²SCAN is typically 20 to 30% too narrow, by our tests."], "caution": "Some of these results are doubtful; see the notes after them.", "values": {"conductivity_W_per_m_K": null}, "structure": {"cell": {"a": 5.99, "c": 7.648}, "sites": [["Ba", "4b", 0, 0.5, 0], ["Se", "2a", 0, 0, 0.2294], ["O", "2a", 0, 0, 0.0107], ["O", "8c", 0.2044, 0.2044, 0.2781]], "relaxed_in": "r²SCAN", "starting_structure": "a calculated one from the Alexandria database"}, "ground_state": {"method": "r²SCAN", "program": "dft", "energy_above_hull_meV_per_atom": 28, "magnetic_order": "none"}, "notes_on_the_results": {"notes": ["The conductivity isn't settled, since the fitted force constants give imaginary phonons, among them a long sound wave of 7i cm⁻¹ at q = (1/6, 0, 0) (in the Brillouin zone of I4mm), moving the atoms mostly perpendicular to c, with 63% of its kinetic energy on Ba, 22% on O (18% on O2) and 15% on Se, which may be the fit's error or a real instability.", "With the imaginary modes simply left out, phono3py gives 0.95 W/(m K) at 600 K, as a mean over directions, with principal values from 0.92 to 1.0. That is by relaxation times and tunnelling, and without four-phonon scattering. It may be far off, and counts as no value. In our test in DFT, five real crystals with modes of up to 110i cm⁻¹ came out at 0.3 to 1.9 times their measured conductivities.", "A separate calculation of its harmonic spectrum, by frozen waves, found no imaginary mode at its own wavevectors."]}, "run_times": {"this_property": ["Drawing of randomly displaced supercells: 1 s on 4 vCPUs (AMD EPYC).", "r²SCAN single point, 142 runs: from 7 s (24 atoms, 4 k-points) to 24 s (40 atoms, 9 k-points) on 4 vCPUs (AMD EPYC), summing to 37 min.", "r²SCAN single point, 2 runs (40 atoms, 12 k-points): 5 to 9 s each on 16 vCPUs (AMD EPYC).", "r²SCAN DFPT permittivity and Born charges with their ground state (8 atoms, 5×5×5 k-mesh, further k-points of its own for the field's response): 19 s on 4 vCPUs (AMD EPYC).", "phono3py, harmonic phonons, after a fit of force constants to given forces (8 atoms, 1,134 q-points): 34 s on 16 vCPUs (AMD EPYC).", "phono3py, phonon Boltzmann transport by relaxation times with three-phonon scattering, after a fit of force constants to given forces (8 atoms, 1,134 q-points): 90 s on 16 vCPUs (AMD EPYC).", "Together these used 3.1 vCPU-hours."]}}